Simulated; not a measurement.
{"formula": "Y3AsSe6", "space_group": "Cmc2_1", "property": "effective masses", "method": {"name": "r²SCAN+rVV10 without spin–orbit coupling or phonons, as the bare bands' conductivity masses, averaged over each edge's carriers at 300 K", "program": "The DFT code and BoltzTraP2 26.3.1", "known_error": "In our tests against HSE06 with spin–orbit coupling, r²SCAN's mean masses were 8% off for the electrons of 12 semiconductors and 13% off for the holes of nine, which were mostly too light."}, "notes": ["A carrier's mass is the harmonic mean over directions.", "The distance to the next band is the least at one k-point, among the states within 0.1 eV of the edge.", "Coordinates of k are in the reciprocal axes of the conventional cell.", "The remaining notes are on the crystal's structure and ground state.", "The gap in r²SCAN+rVV10 is typically 20 to 30% too narrow, by our tests."], "caution": "Some of these results are doubtful; see the notes after them.", "structure": {"cell": {"a": 11, "b": 13.774, "c": 6.877}, "sites": [["Y", "4a", 0, 0.0953, 0], ["Y", "8b", 0.1812, 0.4008, 0.1063], ["As", "4a", 0, 0.3199, 0.6234], ["Se", "4a", 0, 0.266, 0.2613], ["Se", "4a", 0, 0.4881, 0.8652], ["Se", "8b", 0.1625, 0.2385, 0.8058], ["Se", "8b", 0.1654, 0.0334, 0.3002]], "relaxed_in": "r²SCAN+rVV10", "starting_structure": "a calculated one from the Alexandria database"}, "values": {"electron_mass_mₑ": 0.65, "electron_masses_by_direction_mₑ": {"along a": 0.46, "along b": 0.52, "along c": 1.8}, "electron_density_of_states_mass_mₑ": 0.86, "effective_density_of_conduction_states_at_300_K_per_cm3": 2e+19, "conduction_bottom_at": "zone-boundary point k = (0, 1, 0)", "distance_to_the_next_conduction_band_eV": 0.85, "hole_mass_mₑ": 1.5, "hole_masses_by_direction_mₑ": {"along a": 1.0, "along c": 1.3, "along b": 4.2}, "hole_density_of_states_mass_mₑ": 3.3, "effective_density_of_valence_states_at_300_K_per_cm3": 1.5e+20, "valence_top_at": "zone-boundary point k = (0, 1, 0)", "distance_to_the_next_valence_band_eV": 0.0}, "ground_state": {"method": "r²SCAN+rVV10", "program": "dft", "energy_above_hull_meV_per_atom": 70, "magnetic_order": "none"}, "notes_on_the_results": {"notes": ["HSE06 puts the valence top near k = (0.67, 0, 0.25), so the holes' masses may differ from these."]}, "run_times": {"this_property": ["r²SCAN+rVV10 single point with band energies, 6 runs (20 atoms, 24 k-points): from 29 s (bands at 24 k-points) to 4.2 min (bands at 320 k-points) on 16 vCPUs (Intel Xeon), summing to 15 min.", "BoltzTraP2, band interpolation and Boltzmann transport (20 atoms, 6 bands, 652 irreducible k-points): 10 s on 4 vCPUs (AMD EPYC).", "Together these used 4.0 vCPU-hours."]}}